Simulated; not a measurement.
{"formula": "Mg16PdAl12", "space_group": "R3m", "property": "plasma frequency and Fermi velocity", "method": {"name": "r²SCAN", "program": "The DFT code and BoltzTraP2 26.3.1", "known_error": "In our tests on 28 metals, its plasma frequencies missed the measured ones by 13% in the median and were mostly too high, most of all in the magnets Fe and FeSn, at 1.7 and 2.6 times the measured."}, "notes": ["BoltzTraP2 interpolated the bands from 891 irreducible k-points. The sums over the Fermi surface are at 300 K, without spin–orbit coupling. The plasma frequency is Drude's, unscreened. All electrons are taken to have one mean free path λ, which isn't calculated. Correlations that make electrons heavier are left out."], "values": {"plasma_frequency_eV": 3.91, "rms_fermi_velocity_1e5_m_per_s": 5.88, "resistivity_times_mean_free_path_1e-16_ohm_m2": 20.5, "lowest_plasma_frequency_eV": 3.78, "highest_plasma_frequency_eV": 3.97, "resistivity_times_mean_free_path_along_best_axis_1e-16_ohm_m2": 20.2, "resistivity_times_mean_free_path_along_worst_axis_1e-16_ohm_m2": 21.1}, "structure": {"cell": {"a": 14.556, "c": 9.165}, "sites": [["Mg", "3a", 0, 0, 0], ["Mg", "9b", 0.0923, 0.9077, 0.4955], ["Mg", "9b", 0.1174, 0.8826, 0.8937], ["Mg", "9b", 0.1985, 0.8015, 0.1275], ["Mg", "18c", 0.0412, 0.359, 0.3725], ["Pd", "3a", 0, 0, 0.2843], ["Al", "9b", 0.2059, 0.7941, 0.616], ["Al", "9b", 0.2702, 0.7298, 0.3861], ["Al", "18c", 0.0001, 0.1822, 0.1925]], "relaxed_in": "r²SCAN", "starting_structure": "a calculated one from the Alexandria database"}, "ground_state": {"method": "r²SCAN", "program": "dft", "energy_above_hull_meV_per_atom": 37, "magnetic_order": "none"}, "notes_on_the_results": {"notes": ["The plasma frequency is 3.97 eV in the ab plane and 3.78 along c, with a root mean square of 3.91. On their own k-mesh, these sums have 0.33 states per eV and atom at the Fermi level.", "The resistivity times λ is 20.2 × 10⁻¹⁶ Ω m² in the ab plane and 21.1 along c, with a harmonic mean of 20.5.", "The remaining notes are on the crystal's structure and ground state.", "Another structure of this formula, one from the Materials Project in space group Cm, lies 16 meV per atom below the crystal."]}, "run_times": {"this_property": ["r²SCAN single point with band energies, 9 runs (29 atoms, 5×5×5 k-mesh): from 28 s (bands at 26 k-points) to 2.9 min (bands at 335 k-points) on 16 vCPUs, summing to 14 min.", "BoltzTraP2, band interpolation and Boltzmann transport, 5 runs (29 atoms, 11 bands): from 4 s (26 irreducible k-points) to 9 s (891 irreducible k-points) on 4 vCPUs (Intel Xeon), summing to 28 s.", "Together these used 3.8 vCPU-hours."]}}